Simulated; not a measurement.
{"formula": "TlCaInCl6", "space_group": "P-31c", "property": "relaxed structure and formation energy", "method": {"name": "r²SCAN+rVV10", "program": "our DFT code"}, "notes": ["A learned potential took the relaxation's first steps, and DFT finished it. No distortion of lower symmetry was looked for, except any that an order of spins or orbitals brings, so the crystal may be unstable against one.", "The values with spin–orbit coupling rest on a further run, with no atom moved. All the others leave it out. In our tests on six compounds, our DFT code and VASP differed by 0.01 eV per atom on average in the coupling's effect on the formation energy.", "The hull is built from a list of measured and predicted phases of these elements, in the same method. Most of those were relaxed by a learned potential and then loosely by DFT, which in a few left the potential's cell as it was.", "Without spin–orbit coupling, which lowers free atoms of Tl, Pb, Bi and Po, the cohesive energy is too high.", "The formation energy is relative to hcp Tl, fcc Ca, fcc In and Cl₂ molecules.", "Our list of phases has no other structure of this formula, so none was compared.", "Without spin–orbit coupling, the gap in r²SCAN+rVV10 of a halide of Tl or Pb is typically about 10% too narrow."], "structure": {"cell": {"a": 6.892, "c": 13.207}, "sites": [["Tl", "2b", 0, 0, 0], ["Ca", "2c", "1/3", "2/3", 0.25], ["In", "2d", "2/3", "1/3", 0.25], ["Cl", "12i", 0.0218, 0.3835, 0.638]], "relaxed_in": "r²SCAN+rVV10", "before_relaxation": {"source": "a calculated one from the Alexandria database", "space_group": "P-31c", "cell": {"a": 6.98, "c": 13.865}, "sites": [["Tl", "2b", 0, 0, 0], ["Ca", "2c", "1/3", "2/3", 0.25], ["In", "2d", "2/3", "1/3", 0.25], ["Cl", "12i", 0.0215, 0.3814, 0.6429]]}}, "values": {"formation_energy_eV_per_atom": -1.846, "energy_above_hull_meV_per_atom": 26, "cohesive_energy_eV_per_atom": 3.52, "band_gap_eV": 3.59, "gap_is_direct": true, "least_direct_gap_eV": 3.59, "density_g_per_cm3": 3.5, "volume_Å3_per_atom": 30.19, "magnetic_order": "none", "formation_energy_with_spin_orbit_eV_per_atom": -1.824, "band_gap_with_spin_orbit_eV": 3.55, "least_direct_gap_with_spin_orbit_eV": 3.55, "dimensions_of_bonding": 3, "is_polar": false, "nearest_neighbours_Å": {"In–Cl": 2.53, "Ca–Cl": 2.73, "Tl–Cl": 3.15}, "neighbours": {"Tl": "6 Cl at 3.15 Å [TlCl₆ octahedron]", "Ca": "6 Cl at 2.73 Å [CaCl₆ octahedron, angles 78 to 96°]", "In": "6 Cl at 2.53 Å [InCl₆ octahedron, angles 86 to 96°]", "Cl": "1 In at 2.53 Å, 1 Ca at 2.73 Å and 1 Tl at 3.15 Å"}, "shortest_distances_of_other_pairs_Å": {"Ca–In": 3.98}, "lowest_mixture_of_other_formulas": [{"formula": "Tl3InCl6", "space_group": "P4_2/m", "share_of_atoms": 0.37, "formation_energy_eV_per_atom": -1.358, "structure_is_by_analogy": true}, {"formula": "CaCl2", "space_group": "Pbca", "share_of_atoms": 0.333, "formation_energy_eV_per_atom": -2.808, "structure_is_by_analogy": true}, {"formula": "InCl3", "space_group": "C2/m", "share_of_atoms": 0.296, "formation_energy_eV_per_atom": -1.461, "structure_is_by_analogy": true}], "energy_above_that_mixture_meV_per_atom": 26}, "notes_on_the_results": {"notes": ["Through its 6 Cl, Tl shares corners with 6 Ca and 6 In. Through its 6 Cl, Ca shares edges with 3 In, and corners with 6 Tl. Through its 6 Cl, In shares edges with 3 Ca, and corners with 6 Tl.", "The CaCl₂ in the mixture lies 10 meV per atom below a measured form, which is in space group Pnnm (COD 1011280).", "No moments survive from a start with parallel spins.", "The band gap is direct, at Γ. The valence bands are as high at a point near k = (0.33, 0.33, 0.36), to within 0.01 eV. Here k is in the reciprocal axes of the conventional cell."], "on_the_method": {"known_error": "On compounds with a large volume per atom in our tests, it missed measured formation enthalpies by 0.06 eV per atom and volumes by 1.7% on average. Its competing phases and elements may have used any of our builds. Put on one zero, their energies agreed within 0.13 meV per atom in nine of ten, but about one magnetic run in fifty ended in another state."}}, "run_times": {"relaxation_and_ground_state": ["The learned potential PET-MAD, first guess at the structure, which DFT may not use (18 atoms): 13 s on 4 vCPUs (AMD EPYC).", "Our DFT code, r²SCAN+rVV10 single point (18 atoms, 32 k-points, spin-polarised): 9 s on 16 vCPUs (Intel Xeon).", "Our DFT code, r²SCAN+rVV10 single point (18 atoms, 12 k-points): 19 s on 4 vCPUs (Intel Xeon).", "Our DFT code, r²SCAN+rVV10 relaxation, 3 runs (18 atoms): from 5 s (75 k-points, 2 steps) to 16 s (32 k-points, 8 steps) on 16 vCPUs, summing to 34 s.", "Our DFT code, r²SCAN+rVV10 single point with band energies (18 atoms, 32 k-points, bands at 24 k-points): 7 s on 16 vCPUs (AMD EPYC).", "Our DFT code, r²SCAN+rVV10 single point with band energies (18 atoms, 32 k-points, bands at 9 k-points): 28 s on 4 vCPUs (Intel Xeon).", "Our DFT code, r²SCAN+rVV10+SOC single point with band energies (18 atoms, 12 k-points, bands at 8 k-points): 10 s on 16 vCPUs (AMD EPYC).", "Together these used 20 vCPU-minutes."]}}